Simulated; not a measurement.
{"formula": "Y2TeO6", "space_group": "P321", "property": "Bader charges", "method": {"name": "r²SCAN, with Bader's analysis of the density", "program": "our DFT code", "known_error": "In our tests on over 100 crystals, our DFT code's and VASP's mean charges of an element differed by 0.01 e in the median, and by about 0.3 e at most, in perchlorates, where our DFT code's match a calculation with all the electrons."}, "notes": ["A Bader charge is not an oxidation state: in a salt it's usually smaller, and in an alloy it also counts how the atoms share the space.", "Our own script averages the atoms' charges, and gives any maximum of the density on a bond between two like atoms of a non-metal or metalloid to those atoms.", "The values leave out spin–orbit coupling.", "The remaining notes are on the crystal's structure and ground state.", "The gap in r²SCAN is typically 20 to 30% too narrow, by our tests."], "structure": {"cell": {"a": 9.063, "c": 5.189}, "sites": [["Y", "3e", 0.3822, 0, 0], ["Y", "3f", 0.719, 0, 0.5], ["Te", "1a", 0, 0, 0], ["Te", "2d", "1/3", "2/3", 0.5034], ["O", "6g", 0.0767, 0.1991, 0.2109], ["O", "6g", 0.1336, 0.5892, 0.2909], ["O", "6g", 0.2269, 0.4651, 0.7172]], "relaxed_in": "r²SCAN", "starting_structure": "a calculated one from the Alexandria database"}, "values": {"mean_charges_e": {"Y": 2.31, "Te": 3.46, "O": -1.35}, "mean_basin_volumes_Å3": {"Y": 12.8, "Te": 8.3, "O": 14.9}}, "ground_state": {"method": "r²SCAN", "program": "our DFT code", "energy_above_hull_meV_per_atom": 12, "magnetic_order": "none"}, "notes_on_the_results": {"notes": ["The remaining notes are on the crystal's structure and ground state.", "The crystal lies 12 meV per atom above another structure of this formula, a measured one (COD 2213598) in space group P2_12_12_1."]}, "run_times": {"this_property": ["Our DFT code, r²SCAN single point with Bader charges (27 atoms, 112 k-points): 49 s on 4 vCPUs (AMD EPYC)."]}}